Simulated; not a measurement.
{"subject": "Segregation of Mg to the coincidence interface of Mo(110) with Ta-terminated WC-type TaN(0001)", "series": ["Guests at the coincidence interface of Mo(110) with Ta-terminated WC-type TaN(0001), in which the guest changes", "Mg at the interfaces of Mo (bcc), in which the other material or the faces that meet changes"], "method": "Plane-wave PAW r²SCAN, at a cutoff of 510 eV, with no spin–orbit coupling, zero-point energy or entropy. The periodic cell has 188 sites and one guest for every 1.05 nm² of the interface, 7.7 Å from its images. Its size is fixed, and its second interface, whose atoms are held, is 13.5 Å away across the Mo. The learned potential PET-MAD proposed forms at the interface from 45 starts. r²SCAN relaxed 7 of those forms, mostly the likeliest to be lowest. The perfect crystal, in a cell of 128 sites, was searched likewise. The starts had the guest both on sites and in holes, and an atom that it replaces goes to the perfect crystal. A guest beside a vacancy wasn't tried, and a large one may lie lower there. Nor was it tried on the sites of the TaN or inside that, where it may lie lower. Relaxations ran to 0.015 eV/Å, looser than the program's default, on 3 k-points with a Gaussian smearing of 0.25 eV. Each energy is a single point on 23 k-points, at a smearing of 0.15 eV, with a search for lower electronic states, extrapolated to no smearing. In those the program solves a few k-points and interpolates to the rest, which isn't its default, and the search's trials take a coarser mesh. The other cells' meshes are about as dense. The other methods are such single points on r²SCAN's lowest structures, scaled to their own volume of Mo: PBEsol (480 eV, lengths × 0.9932) and RPBE (480 eV, lengths × 1.008). Neighbours are an element's atoms up to 1.25 times as far as its nearest. A segregation energy is a form's energy less that of the guest's lowest form in the perfect crystal, so a negative one means that the interface binds it. Whether the guest would dissolve or precipitate isn't tested.", "known_errors": "In our tests on 6 cases at interfaces, twice the area moved the lowest segregation energy by 0.04 eV on average (8% of the mean size, and at most 0.11 eV), and the change in the work of separation by 0.07 eV on average (8% of the mean size, and at most 0.18 eV). Harder searches on other potentials found a form over 0.05 eV lower, in the bulk or at the interface, in none of 20 random cases, and on the faces in 4 of 20. None of those tests had a compound wire or SiO2. ", "lab_check": "Too few measurements could be compared to pass or fail our segregation energies at interfaces. Against the only one, a loosely measured enthalpy at Al's interface with Al₂O₃, r²SCAN bound the guest too weakly, by 57% of the measured size.", "clean_interface": {"method": "r²SCAN", "surface_cells_of_wire_and_partner": [15, 14], "angle_between_their_shortest_lattice_vectors_deg": 0.4, "wire_strain_percent": 0, "partner_principal_strains_percent": [1.4, -0.7], "wire_thickness_A": 13.5, "partner_thickness_A": 11.0, "wire_atoms_in_a_full_layer": 15, "wire_atoms_added_at_the_interface": 0, "wires_outer_layers": [{"atoms": 15, "spacing_from_the_partners_first_layer_A": 2.37}], "pairs_across_the_interface": {"Mo-N": {"shortest_A": 3.87}, "Mo-Ta": {"shortest_A": 2.72, "within_3.89_A": {"pairs_per_nm2": 53.2, "mean_A": 3.09}}}, "work_of_separation_J_m2": 5.8, "work_of_parting_one_layer_within_the_wire_J_m2": 6.04, "found_by": "learned potentials' searches over translations and the number of the wire's atoms, with the lowest forms relaxed in r²SCAN. The orientation and termination were chosen, and the interface was kept sharp."}, "in_the_perfect_crystal": [{"form": "in place of Mo", "r²SCAN": {"site_without_the_guest": {"neighbours": "14 Mo at a mean 2.91 Å", "Voronoi_volume_A3": 15.6}, "guest_to_neighbours_A": {"Mo": [2.78, 2.78, 2.78, 2.78, 2.78, 2.78, 2.78, 2.78, 3.12, 3.12, 3.12, 3.12, 3.12, 3.12]}, "guest_Voronoi_volume_A3": 16.1, "largest_move_of_the_host_A": 0.05, "guest_Bader_charge_e": 1.57}}], "at_the_interface": [{"form": "in place of Mo, 1.2 Å from the plane", "such_places_per_nm2": 0.95, "r²SCAN": {"site_without_the_guest": {"neighbours": "10 Mo at a mean 2.90 Å and 3 Ta at a mean 2.98 Å", "Voronoi_volume_A3": 16.3}, "guest_to_neighbours_A": {"Mo": [2.73, 2.74, 2.75, 2.75, 2.82, 2.84, 3.1, 3.11, 3.12, 3.23], "Ta": [2.78, 3.02, 3.08]}, "guest_Voronoi_volume_A3": 16.8, "largest_move_of_the_host_A": 0.12, "guest_Bader_charge_e": 1.55, "segregation_energy_eV": -0.08}}, {"form": "in place of Mo, 1.2 Å from the plane", "such_places_per_nm2": 0.95, "r²SCAN": {"site_without_the_guest": {"neighbours": "10 Mo at a mean 2.89 Å and 3 Ta at a mean 2.96 Å", "Voronoi_volume_A3": 16.2}, "guest_to_neighbours_A": {"Mo": [2.73, 2.74, 2.74, 2.76, 2.82, 2.84, 3.1, 3.1, 3.11, 3.22], "Ta": [2.78, 3.02, 3.07]}, "guest_Voronoi_volume_A3": 16.7, "largest_move_of_the_host_A": 0.08, "guest_Bader_charge_e": 1.55, "segregation_energy_eV": -0.07}}, {"form": "in place of Mo, 1.2 Å from the plane", "such_places_per_nm2": 0.95, "r²SCAN": {"site_without_the_guest": {"neighbours": "10 Mo at a mean 2.91 Å and 3 Ta at a mean 2.99 Å", "Voronoi_volume_A3": 16.5}, "guest_to_neighbours_A": {"Mo": [2.74, 2.74, 2.75, 2.75, 2.83, 2.83, 3.1, 3.11, 3.14, 3.23], "Ta": [2.79, 2.97, 3.14]}, "guest_Voronoi_volume_A3": 16.8, "largest_move_of_the_host_A": 0.19, "guest_Bader_charge_e": 1.55, "segregation_energy_eV": -0.01}}, {"form": "in place of Mo, 1.2 Å from the plane", "such_places_per_nm2": 0.95, "r²SCAN": {"site_without_the_guest": {"neighbours": "10 Mo at a mean 2.90 Å and 3 Ta at a mean 2.94 Å", "Voronoi_volume_A3": 16.2}, "guest_to_neighbours_A": {"Mo": [2.73, 2.74, 2.76, 2.78, 2.81, 2.84, 3.07, 3.09, 3.11, 3.19], "Ta": [2.78, 2.97, 3.13]}, "guest_Voronoi_volume_A3": 16.7, "largest_move_of_the_host_A": 0.12, "guest_Bader_charge_e": 1.55, "segregation_energy_eV": 0.01}}, {"form": "in place of Mo, 1.2 Å from the plane (the roomiest site)", "such_places_per_nm2": 0.95, "r²SCAN": {"site_without_the_guest": {"neighbours": "10 Mo at a mean 2.92 Å and 4 Ta at a mean 3.14 Å", "Voronoi_volume_A3": 16.6}, "guest_to_neighbours_A": {"Mo": [2.75, 2.75, 2.76, 2.77, 2.82, 2.83, 3.1, 3.12, 3.17, 3.21], "Ta": [2.8, 2.92, 3.26]}, "guest_Voronoi_volume_A3": 17.0, "largest_move_of_the_host_A": 0.23, "guest_Bader_charge_e": 1.55, "segregation_energy_eV": 0.16}}, {"form": "in place of Mo, 3.4 Å from the plane (the tightest site)", "such_places_per_nm2": 0.95, "r²SCAN": {"site_without_the_guest": {"neighbours": "14 Mo at a mean 2.91 Å", "Voronoi_volume_A3": 15.6}, "guest_to_neighbours_A": {"Mo": [2.73, 2.77, 2.78, 2.78, 2.78, 2.79, 2.79, 2.8, 3.09, 3.1, 3.13, 3.13, 3.13, 3.14]}, "guest_Voronoi_volume_A3": 16.2, "largest_move_of_the_host_A": 0.08, "guest_Bader_charge_e": 1.57, "segregation_energy_eV": 0.26}}], "lowest_form": {"segregation_energy_eV": {"r²SCAN": -0.08, "PBEsol": -0.01, "RPBE": -0.03}, "agreement": "In r²SCAN the interface binds the guest. In PBEsol and RPBE the value is within 0.05 eV of zero. They span 0.07 eV, or 88% of the largest."}, "cohesion": {"method": "The cell is parted between its two materials by 13 Å of vacuum, with a dipole correction, and relaxed. The change in the work of separation is the guest's energy on the faces less that in its lowest form at the interface (Rice and Wang's measure), so a positive one strengthens it and a negative one embrittles it. This is ideal brittle parting, with no plasticity, and it matters only as far as the guest gathers there. r²SCAN relaxed 5 of the potential's forms on the faces. The two materials stay joined at the cell's second interface.", "lab_check": "This sort missed its lab check, of the sign of a guest's effect on adhesion. With the guest in the lowest form that counted on either face, r²SCAN (in some cases r²SCAN+rVV10) had the right sign in 12 of 13 cases where it lowers a measured adhesion, and in 6 of 11 where it raises one (3 of 11 before we found values on oxides' faces unsound, and stopped counting them). With the guest kept on the wire's face those were 9 of 13 and 9 of 11. Most of the measurements are loose, and a bare face can be far more reactive than a real one.", "doubts": ["Some of these results are doubtful; see the notes after them."], "with_the_guest_on_the_face_of_the_wire": {"form": "in place of Mo, 0.4 Å beyond the outermost plane of the face of Mo", "r²SCAN": {"site_without_the_guest": {"neighbours": "10 Mo at a mean 2.87 Å"}, "guest_off_that_site_A": 0.43, "guest_to_neighbours_A": {"Mo": [2.89, 2.89, 2.9, 2.9, 3.02, 3.02, 3.15, 3.15, 3.37, 3.37]}, "largest_move_of_the_host_A": 0.14, "guest_Bader_charge_e": 1.42, "change_in_work_function_eV": -0.01, "segregation_energy_eV": -1.28}, "change_in_work_of_separation_eV_per_guest": {"r²SCAN": -1.19, "PBEsol": -1.31, "RPBE": -1.17}, "at_this_coverage": {"r²SCAN": {"J_m2": -0.18, "percent_of_the_clean_work": -3.1}}, "agreement": "The methods agree on the sign. In r²SCAN, PBEsol and RPBE it lowers the work of this parting, which isn't the easiest. They span 0.14 eV, or 11% of the largest."}, "with_the_guest_on_the_face_of_the_other_material": {"form": "added, 2.3 Å beyond the outermost plane of the face of TaN", "r²SCAN": {"guest_to_neighbours_A": {"Ta": [2.88, 2.88, 2.89]}, "largest_move_of_the_host_A": 0.04, "guest_Bader_charge_e": 1.1, "change_in_work_function_eV": -0.9, "segregation_energy_eV": -1.62}, "change_in_work_of_separation_eV_per_guest": {"r²SCAN": -1.53, "PBEsol": -1.51, "RPBE": -1.42}, "at_this_coverage": {"r²SCAN": {"J_m2": -0.23, "percent_of_the_clean_work": -4.0}}, "agreement": "The methods agree on the sign. In r²SCAN, PBEsol and RPBE it lowers the work of separation of the interface. They span 0.11 eV, or 7% of the largest."}, "notes_on_the_results": {"doubts": ["In r²SCAN, on the faces, the cell without the guest is magnetic, which may be an artefact."]}}, "structure": {"about": "The lowest form at the interface, relaxed in r²SCAN, in Å, from the guest outwards. The interface is normal to z.", "cell": [[0.0, 7.718, 0.0], [-13.643, 0.0, 0.0], [-0.869, -1.413, 24.556]], "atoms": "Mg 0.00 0.00 0.00; Mo 0.90 1.25 -2.26; Mo 0.89 -2.59 0.00; Mo 2.75 -0.02 0.04; Mo -0.96 2.58 0.00; Ta -1.36 -0.30 2.41; Mo -0.96 -1.39 -2.26; Mo -2.84 -0.11 0.03; Ta 1.62 -0.94 2.37; Ta 0.62 1.83 2.39; Mo 1.77 -1.34 -2.17; Mo -1.84 1.17 -2.22; Mo 1.77 2.58 0.02; Mo -1.85 -2.65 0.01; Ta -0.37 -3.09 2.41; N -0.04 -1.40 3.85; Ta -2.32 2.53 2.41; N -1.02 1.40 3.86; N 1.92 0.80 3.85; Mo -0.04 3.78 -2.22; Mo 3.61 1.20 -2.18; Mo -3.69 2.43 -0.03; Mo -0.03 -0.10 -4.44; Mo 3.60 -2.63 0.06; Ta 3.56 1.33 2.38; Mo -3.68 -1.42 -2.24; Ta -3.31 -2.36 2.41; Ta -4.28 0.45 2.41; N -2.97 -0.74 3.88; Ta 2.59 -3.69 2.39; Mo 2.71 3.78 -2.18; Mo 4.53 2.48 0.07; Mo -0.95 2.47 -4.45; Mo -2.78 3.74 -2.26; Mo 2.71 -0.10 -4.43; N 2.90 -1.94 3.85; Mo 4.52 -1.39 -2.18; Mo -4.59 1.16 -2.23; Mo -2.78 -0.10 -4.45; Mo 0.89 -2.68 -4.43; Ta 4.53 -1.37 2.39; N 0.94 3.55 3.85; Mo -4.60 -2.77 -0.05; Mo 1.79 2.47 -4.43; Mo 5.43 -0.15 0.06; Ta -1.34 -0.24 5.28; Mo -5.49 -0.21 -0.01; Mo -1.85 -2.68 -4.44; Ta 1.59 -0.83 5.28; N -2.00 -3.53 3.87; Ta 0.61 1.93 5.28; N -3.95 2.03 3.88; Ta -0.36 -3.01 5.29; N 4.85 0.31 3.87; N 3.87 3.04 3.87; Mo -3.68 2.46 -4.44; Mo 3.59 -2.67 -4.41; Ta -2.32 2.53 5.29; Ta 3.53 1.39 5.28; Ta -5.25 3.22 2.39; Ta -3.29 -2.41 5.29; Mo 4.51 2.47 -4.42; Mo 6.33 1.16 -2.19; Ta -4.27 0.35 5.29; Mo -6.40 2.35 0.02; Mo 0.88 1.18 -6.66; N -0.04 -1.35 6.73; Mo -0.95 -1.40 -6.66; Ta 2.56 -3.58 5.28; Ta -6.22 -1.75 2.39; N -4.92 -2.92 3.88; Mo 6.35 -2.76 0.05; Mo -6.41 -1.41 -2.21; Mo -4.60 -2.68 -4.45; Mo 5.42 3.75 -2.18; Ta 6.45 0.96 2.39; N -1.01 1.42 6.73; Mo 5.42 -0.11 -4.43; Mo -5.50 3.72 -2.22; Mo -1.86 1.18 -6.66; Ta 5.49 3.66 2.39; Mo 1.80 -1.39 -6.66; N 1.91 0.84 6.73; N -5.89 -0.17 3.88; Ta 4.51 -1.35 5.29; Mo -5.51 -0.11 -4.44; N -2.96 -0.76 6.73; N 5.82 -2.42 3.87; N 2.89 -1.92 6.73; Mo -0.03 3.75 -6.65; Mo 3.61 1.19 -6.67; Mo -3.68 -1.41 -6.67; N -1.99 -3.53 6.73; N 0.94 -4.12 6.73; N -3.94 2.01 6.73; Ta -5.24 3.11 5.29; Mo 2.70 3.76 -6.67; Mo -2.78 3.74 -6.67; Mo -6.41 2.46 -4.44; Mo 6.33 -2.69 -4.43; Mo 4.52 -1.39 -6.68; Mo -4.60 1.16 -6.68; Ta -1.34 -0.23 8.17; N -6.85 2.57 3.87; N 4.83 0.31 6.73; N 3.86 3.05 6.73; Ta -6.21 -1.85 5.29; Ta 1.58 -0.82 8.18; Ta 6.46 0.89 5.29; Ta 0.61 1.94 8.17; Ta 5.48 -4.08 5.29; Ta -0.36 -3.00 8.17; N -4.91 -2.95 6.73; Mo -0.04 -0.11 -8.85; Ta -2.32 2.54 8.17; N -5.89 -0.20 6.73; Ta 3.53 1.39 8.18; Ta -3.29 -2.40 8.17; N 5.81 -2.43 6.73; Ta -4.27 0.36 8.17; Mo -0.94 2.45 -8.85; Mo 6.32 1.18 -6.69; Ta 2.56 -3.58 8.18; Mo 2.70 -0.09 -8.90; Mo -2.76 -0.14 -8.88; Mo 0.87 -2.67 -8.87; Mo -6.42 -1.40 -6.69; Mo 5.42 3.75 -6.68; Mo 1.78 2.48 -8.88; Mo -5.51 3.74 -6.69; Ta 4.51 -1.35 8.17; Mo -1.85 -2.71 -8.86; N -0.04 -1.37 9.60; N -1.02 1.43 9.59; N 1.92 0.80 9.61; Mo -3.68 2.43 -8.89; N -6.86 2.54 6.73; Mo 3.61 -2.67 -8.91; N -2.98 -0.72 9.58; Ta -5.24 3.11 8.17; N 2.90 -1.95 9.61; Mo 4.52 2.48 -8.92; Mo -4.60 -2.71 -8.90; N -2.00 -3.50 9.58; Ta -6.21 -1.85 8.17; Mo 5.42 -0.10 -8.93; Ta 6.46 0.89 8.17; Mo -5.50 -0.13 -8.91; N 0.94 -4.15 9.61; N -3.95 2.04 9.58; Ta 5.48 -4.09 8.17; N 4.85 0.29 9.59; N 3.87 3.02 9.60; Ta -1.34 -0.23 11.05; N -4.91 -2.92 9.58; Mo 0.87 1.19 -11.09; Ta 1.61 -0.94 11.07; Ta 0.62 1.85 11.06; Mo -0.96 -1.43 -11.11; N -5.88 -0.17 9.59; Mo -6.41 2.45 -8.93; Mo 6.33 -2.69 -8.94; Mo -1.88 1.12 -11.08; Mo 1.79 -1.33 -11.08; Ta -0.37 -3.05 11.05; N 5.82 -2.43 9.59; Ta -2.32 2.59 11.05; Ta 3.56 1.30 11.07; Mo -0.05 3.73 -11.12; Ta -3.30 -2.32 11.05; Mo 3.60 1.28 -11.13; Mo -3.68 -1.51 -11.08; Ta -4.27 0.47 11.06; Ta 2.59 -3.69 11.08; Mo -2.78 3.66 -11.06; Ta 4.53 -1.41 11.07; Mo 2.69 3.85 -11.10; N -6.85 2.56 9.59; Mo -4.57 1.06 -11.12; Mo 4.51 -1.32 -11.16; Ta -5.24 3.22 11.07; Ta -6.22 -1.78 11.07; Mo 6.34 1.17 -11.17; Mo -6.39 -1.45 -11.16; Mo -5.47 3.65 -11.15; Mo 5.42 3.79 -11.17; Ta 5.49 -4.10 11.07; Ta -7.18 0.92 11.07"}, "run_times": ["relaxations with the learned potential PET-MAD, which propose the guest's sites, 3 runs (128 to 188 atoms): 144 to 261 s each on 16 vCPUs (AMD EPYC).", "r²SCAN relaxation, 4 runs (128 to 129 atoms): 151 to 607 s each on 8 vCPUs (AMD EPYC, Intel Xeon).", "r²SCAN single point, with a search for lower electronic states, in the DFT code, 2 runs (128 to 188 atoms): 35 to 348 s each on one H200.", "r²SCAN single point, with a search for lower electronic states, in the DFT code (128 atoms): 50 s on one H100.", "PBEsol stresses of the perfect crystal, for its lattice, in the DFT code (1 atoms): 5 s on 16 vCPUs (AMD EPYC).", "PBEsol single point, with a search for lower electronic states, in the DFT code, 3 runs (128 to 188 atoms): 269 to 1,014 s each on 16 vCPUs (AMD EPYC, Intel Xeon, Intel Xeon 6975P-C).", "RPBE stresses of the perfect crystal, for its lattice, in the DFT code (1 atoms): 4 s on 16 vCPUs (AMD EPYC).", "RPBE single point, with a search for lower electronic states, in the DFT code, 3 runs (128 to 189 atoms): 19 to 74 s each on one H100.", "RPBE single point, with a search for lower electronic states, in the DFT code, 2 runs (128 to 188 atoms): 164 to 1,080 s each on 16 vCPUs (AMD EPYC, Intel Xeon 6975P-C).", "r²SCAN relaxation, 16 runs (188 to 189 atoms): 344 to 1,046 s each on 16 vCPUs (AMD EPYC, Intel Xeon).", "r²SCAN single point, with a search for lower electronic states, in the DFT code, 7 runs (188 atoms): 1,446 to 2,521 s each on 16 vCPUs (AMD EPYC, AMD EPYC 9755, Intel Xeon, Intel Xeon 6975P-C).", "PBEsol single point, with a search for lower electronic states, in the DFT code, 2 runs (188 atoms): 36 to 40 s each on one H200.", "RPBE single point, with a search for lower electronic states, in the DFT code, 2 runs (188 atoms): 43 to 45 s each on one H200.", "r²SCAN single point, with a search for lower electronic states, in the DFT code, 2 runs (188 to 189 atoms): 2,335 to 4,472 s each on 32 vCPUs (AMD EPYC).", "PBEsol single point, with a search for lower electronic states, in the DFT code, 2 runs (188 to 189 atoms): 44 to 63 s each on one H100."]}